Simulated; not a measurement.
{"series": "Ions by the loss of OMe from InMeₙ(OMe), in the gas", "what_changes": "the number of Me ligands, n", "about": "These values are gathered from the members' own records, and the series may have further members that aren't given here. A pair of members is compared in the methods that have both. The methods disagree on it if two put it in opposite orders, each by more than any stated margin, and it's otherwise too close to tell if one is within that margin. Signs are counted likewise. A percentage is null where the mean size is within the margin. Agreement between methods doesn't show that they're right.", "quantities": [{"quantity": "the threshold at 0 K of dissociative attachment, with the electron on what is lost, in eV", "methods_and_checks": ["A threshold is the least energy that an electron has to bring for the parts at rest, with no barrier or resonance calculated, and a negative one means that the step gives out energy. Single points in PySCF, in a triple-zeta basis with diffuse functions (quadruple zeta for CCSD(T)), on ωB97X-D3(BJ) structures, with a shared spin–orbit shift and, unless the value is vertical, zero-point energy. A member may never have been made. Each ion has the lowest form that any start reached. Other isomers weren't searched for, and may lie lower. Thresholds of attachment aren't checked against measurements."], "members": [{"member": "e⁻ + In(OMe) → In + OCH3⁻", "ωB97M-V": 1.89, "PBE0-D3(BJ)": 1.86, "r²SCAN-D4": 1.89, "B2GP-PLYP-D3(BJ)": 1.98, "CCSD(T)": 1.93}, {"member": "e⁻ + InMe(OMe) → InMe + OCH3⁻", "ωB97M-V": 0.33, "PBE0-D3(BJ)": 0.39, "r²SCAN-D4": 0.51, "B2GP-PLYP-D3(BJ)": 0.35, "CCSD(T)": 0.32}, {"member": "e⁻ + InMe2(OMe) → InMe2 + OCH3⁻", "ωB97M-V": 1.89, "PBE0-D3(BJ)": 1.79, "r²SCAN-D4": 1.77, "B2GP-PLYP-D3(BJ)": 1.9, "CCSD(T)": 1.94}], "agreement": {"margin": 0.05, "all methods": {"on_each_member's_sign": {"agree": 3, "disagree": 0}, "on_each_pair's_order": {"agree": 2, "disagree": 0, "too_close_to_tell": 1}}, "PBE0-D3(BJ) against ωB97M-V": {"on_each_member's_sign": {"agree": 3, "disagree": 0}, "on_each_pair's_order": {"agree": 2, "disagree": 0, "too_close_to_tell": 1}, "mean_difference": -0.0233, "mean_absolute_difference_as_percent_of_the_mean_size": 4.6, "mean_absolute_difference_in_changes_between_members_as_percent_of_their_mean_size": 10.3}, "r²SCAN-D4 against ωB97M-V": {"on_each_member's_sign": {"agree": 3, "disagree": 0}, "on_each_pair's_order": {"agree": 2, "disagree": 0, "too_close_to_tell": 1}, "mean_difference": 0.02, "mean_absolute_difference_as_percent_of_the_mean_size": 7.3, "mean_absolute_difference_in_changes_between_members_as_percent_of_their_mean_size": 19.2}, "B2GP-PLYP-D3(BJ) against ωB97M-V": {"on_each_member's_sign": {"agree": 3, "disagree": 0}, "on_each_pair's_order": {"agree": 2, "disagree": 0, "too_close_to_tell": 1}, "mean_difference": 0.04, "mean_absolute_difference_as_percent_of_the_mean_size": 2.9, "mean_absolute_difference_in_changes_between_members_as_percent_of_their_mean_size": 5.1}, "CCSD(T) against ωB97M-V": {"on_each_member's_sign": {"agree": 3, "disagree": 0}, "on_each_pair's_order": {"agree": 2, "disagree": 0, "too_close_to_tell": 1}, "mean_difference": 0.0267, "mean_absolute_difference_as_percent_of_the_mean_size": 2.4, "mean_absolute_difference_in_changes_between_members_as_percent_of_their_mean_size": 3.8}}}, {"quantity": "the threshold at 0 K of dissociative ionisation, in eV", "methods_and_checks": ["A threshold is the least energy that an electron has to bring for the parts at rest, with no barrier or resonance calculated, and a negative one means that the step gives out energy. Single points in PySCF, in a triple-zeta basis with diffuse functions (quadruple zeta for CCSD(T)), on ωB97X-D3(BJ) structures, with a shared spin–orbit shift and, unless the value is vertical, zero-point energy. A member may never have been made. Each ion has the lowest form that any start reached. Other isomers weren't searched for, and may lie lower. The check that follows covers only the members that are marked as within it. On 16 measured thresholds of dissociative ionisation (of halomethanes, three hydrides and three carbonyls), ωB97M-V is off by a mean of 0.25 eV (2.1%), which passes the limit of 3% that was set beforehand, as do its trends."], "members": [{"member": "e⁻ + In(OMe) → In⁺ + OCH3 + 2 e⁻", "ωB97M-V": 9.11, "PBE0-D3(BJ)": 9.05, "r²SCAN-D4": 9.19, "B2GP-PLYP-D3(BJ)": 9.21, "CCSD(T)": 9.22}, {"member": "e⁻ + InMe(OMe) → InMe⁺ + OCH3 + 2 e⁻", "ωB97M-V": 9.2, "PBE0-D3(BJ)": 9.05, "r²SCAN-D4": 9.15, "B2GP-PLYP-D3(BJ)": 9.17, "CCSD(T)": 9.28}, {"member": "e⁻ + InMe2(OMe) → InMe2⁺ + OCH3 + 2 e⁻", "ωB97M-V": 9.17, "PBE0-D3(BJ)": 8.98, "r²SCAN-D4": 9.05, "B2GP-PLYP-D3(BJ)": 9.18, "CCSD(T)": 9.34}], "agreement": {"margin": 0.05, "all methods": {"on_each_member's_sign": {"agree": 3, "disagree": 0}, "on_each_pair's_order": {"agree": 0, "disagree": 2, "too_close_to_tell": 1}}, "PBE0-D3(BJ) against ωB97M-V": {"on_each_member's_sign": {"agree": 3, "disagree": 0}, "on_each_pair's_order": {"agree": 0, "disagree": 1, "too_close_to_tell": 2}, "mean_difference": -0.133, "mean_absolute_difference_as_percent_of_the_mean_size": 1.5, "mean_absolute_difference_in_changes_between_members_as_percent_of_their_mean_size": 144.4}, "r²SCAN-D4 against ωB97M-V": {"on_each_member's_sign": {"agree": 3, "disagree": 0}, "on_each_pair's_order": {"agree": 0, "disagree": 1, "too_close_to_tell": 2}, "mean_difference": -0.03, "mean_absolute_difference_as_percent_of_the_mean_size": 0.9, "mean_absolute_difference_in_changes_between_members_as_percent_of_their_mean_size": 222.2}, "B2GP-PLYP-D3(BJ) against ωB97M-V": {"on_each_member's_sign": {"agree": 3, "disagree": 0}, "on_each_pair's_order": {"agree": 0, "disagree": 0, "too_close_to_tell": 3}, "mean_difference": 0.0267, "mean_absolute_difference_as_percent_of_the_mean_size": 0.5, "mean_absolute_difference_in_changes_between_members_as_percent_of_their_mean_size": 144.4}, "CCSD(T) against ωB97M-V": {"on_each_member's_sign": {"agree": 3, "disagree": 0}, "on_each_pair's_order": {"agree": 2, "disagree": 0, "too_close_to_tell": 1}, "mean_difference": 0.12, "mean_absolute_difference_as_percent_of_the_mean_size": 1.3, "mean_absolute_difference_in_changes_between_members_as_percent_of_their_mean_size": 100.0}}}, {"quantity": "the threshold at 0 K of dissociative attachment, with the electron on what remains, in eV", "methods_and_checks": ["A threshold is the least energy that an electron has to bring for the parts at rest, with no barrier or resonance calculated, and a negative one means that the step gives out energy. Single points in PySCF, in a triple-zeta basis with diffuse functions (quadruple zeta for CCSD(T)), on ωB97X-D3(BJ) structures, with a shared spin–orbit shift and, unless the value is vertical, zero-point energy. A member may never have been made. Each ion has the lowest form that any start reached. Other isomers weren't searched for, and may lie lower. Thresholds of attachment aren't checked against measurements."], "members": [{"member": "e⁻ + In(OMe) → In⁻ + OCH3", "note": "One determinant may give only part of the spin–orbit lowering of the free In⁻, so thresholds that produce it may be too high.", "ωB97M-V": 3.11, "PBE0-D3(BJ)": 2.86, "r²SCAN-D4": 2.83, "B2GP-PLYP-D3(BJ)": 3.25, "CCSD(T)": 3.17}, {"member": "e⁻ + InMe(OMe) → InMe⁻ + OCH3", "ωB97M-V": 1.69, "PBE0-D3(BJ)": 1.54, "r²SCAN-D4": 1.6, "B2GP-PLYP-D3(BJ)": 1.74, "CCSD(T)": 1.71}, {"member": "e⁻ + InMe2(OMe) → InMe2⁻ + OCH3", "ωB97M-V": 2.12, "PBE0-D3(BJ)": 2.01, "r²SCAN-D4": 1.99, "B2GP-PLYP-D3(BJ)": 2.16, "CCSD(T)": 2.16}], "agreement": {"margin": 0.05, "all methods": {"on_each_member's_sign": {"agree": 3, "disagree": 0}, "on_each_pair's_order": {"agree": 3, "disagree": 0}}, "PBE0-D3(BJ) against ωB97M-V": {"on_each_member's_sign": {"agree": 3, "disagree": 0}, "on_each_pair's_order": {"agree": 3, "disagree": 0}, "mean_difference": -0.17, "mean_absolute_difference_as_percent_of_the_mean_size": 7.4, "mean_absolute_difference_in_changes_between_members_as_percent_of_their_mean_size": 9.9}, "r²SCAN-D4 against ωB97M-V": {"on_each_member's_sign": {"agree": 3, "disagree": 0}, "on_each_pair's_order": {"agree": 3, "disagree": 0}, "mean_difference": -0.167, "mean_absolute_difference_as_percent_of_the_mean_size": 7.2, "mean_absolute_difference_in_changes_between_members_as_percent_of_their_mean_size": 13.4}, "B2GP-PLYP-D3(BJ) against ωB97M-V": {"on_each_member's_sign": {"agree": 3, "disagree": 0}, "on_each_pair's_order": {"agree": 3, "disagree": 0}, "mean_difference": 0.0767, "mean_absolute_difference_as_percent_of_the_mean_size": 3.3, "mean_absolute_difference_in_changes_between_members_as_percent_of_their_mean_size": 7.0}, "CCSD(T) against ωB97M-V": {"on_each_member's_sign": {"agree": 3, "disagree": 0}, "on_each_pair's_order": {"agree": 3, "disagree": 0}, "mean_difference": 0.04, "mean_absolute_difference_as_percent_of_the_mean_size": 1.7, "mean_absolute_difference_in_changes_between_members_as_percent_of_their_mean_size": 2.8}}}]}